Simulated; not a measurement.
{"subject": "a clean grain boundary", "material": "W (bcc)", "boundary": "Σ85 (11 7 0)[001] symmetric tilt boundary", "method": "Plane-wave PAW DFT in our DFT code, at 0 K, without vibrations or spin–orbit coupling. The cell is a periodic bicrystal of 134 atoms, with two equivalent boundaries about 17 Å apart. r²SCAN relaxed its atoms (to 0.01 eV/Å, from a shaken start in place of the program's test for saddles) and its third vector, with the other two held at r²SCAN's bulk lattice. The boundary's energy is the bicrystal's excess over the perfect crystal, on the same k-points in the plane. The work of separation is the energy to part one boundary into two faces in the same repeat, so it has no plastic work and no larger reconstruction. The faces are as the cut leaves them, and may keep part of the boundary. r²SCAN relaxed the faces on a coarser mesh, and their energy is on the bicrystal's. The values in PBEsol and RPBE are single points on r²SCAN's structures, scaled evenly to each method's own bulk volume. The bicrystal's mesh has 56 k-points, a Gaussian smearing of 0.15 eV is extrapolated to none, and the smooth cutoff's middle is 450 eV in r²SCAN, 450 eV in PBEsol and 450 eV in RPBE. The search for lower electronic states was on for these energies.", "search": "Potentials only proposed the structures. 1,624 trials, many with annealing, varied the grains' slide and the boundary's number of atoms, in one coincidence cell alone. Most ran on the learned potential NEP89, and the learned potential PET-MAD ranked the best. The first two searches, which were independent, ended on the same energy. r²SCAN relaxed 3 candidates, and this is the lowest that ended soundly, or the simplest within 0.003 J/m² plus 0.7% of it. The cut is the weakest that the potential found among 101 flat and wavy ones.", "lab_check": "This sort missed its lab check, of clean boundaries in metals. The median of three of our higher-energy boundaries stood for a polycrystal. The energies were measured hot, and ours are at 0 K. Works of separation are unchecked.", "our_tests": "These are of samples from all our crystals. Of 62 boundaries searched again, about three times as long and from other seeds, 4 fell by 3 to 5% in energy and no other by over 1%. In 30, grains 1.7 times as thick changed the energy by 1.3% on average (at most 6.5%), and the excess volume by 0.03 Å (10% of its mean). Relaxing 13 again, with no symmetry and the program's own tolerances and test for saddles, left 12 within 0.5%, while one grain of the other transformed. On six, VASP's r²SCAN was within 3% of our DFT code's in the work of separation, and in the energy within 4%, or 0.003 J/m² for a twin of 0.02.", "geometry": {"relation": "The upper grain is the lower one turned by 180° about the boundary's normal.", "disorientation_deg": 25.1, "lower_grain's_directions": {"x": "[001]", "y": "[7 -11 0]"}, "r²SCAN_lattice_constants_A": [3.169, 3.169, 3.169], "in_series": ["symmetric tilt about [001], at 64.9° (the tilt angle, which is 0° on (100))"]}, "boundary_energy_J_m2": {"r²SCAN": 2.711, "PBEsol": 2.588, "RPBE": 2.422}, "work_of_separation_J_m2": {"r²SCAN": 5.09, "PBEsol": 5.28, "RPBE": 4.42}, "agreement": "The methods agree on the sign of the boundary's energy, and span 11% of r²SCAN's value. The methods agree on the sign of the work of separation, and span 17% of r²SCAN's value.", "r²SCAN_plain_faces": {"about": "r²SCAN relaxed the perfect crystal's slab, 14 Å thick or more and in its smallest repeat, at the flat cut on this plane that the potential found weakest. Where the grains' planes differ, it's the mean of their two slabs. The work to those faces is the work of that cleaving less the boundary's energy.", "work_of_cleaving_the_perfect_crystal_J_m2": 7.82, "work_of_separation_to_those_faces_J_m2": 5.11}, "r²SCAN_form": {"about": "A bond joins atoms within 3.83 Å. An atom is disturbed if its nearest shells, of twelve or more atoms, lie, as a root mean square, over a tenth of the shortest bond from their places in either grain. A hole's radius is the distance from its middle to the nearest nucleus. Counts are for one boundary.", "excess_volume_A3_per_A2": 0.27, "repeat_in_coincidence_cells": 1, "repeat's_area_A2": 65.5, "the_boundary's_plane_is": "no mirror or glide plane", "disturbed_atoms_per_nm2": 32.1, "net_bonds_missing_per_nm2": 6.1, "bonds_cut_in_separation_per_nm2": 55.0, "shortest_distances_A": {"bicrystal": {"W–W": 2.47}, "bulk": {"W–W": 2.74}}, "roomiest_hole's_radius_A": {"bicrystal": 2.08, "bulk": 1.77}}, "r²SCAN_sites": {"about": "The 12 most disturbed of the boundary's unlike sites, and then the bulk's.", "columns": ["element", "height_over_the_boundary_A", "in_each_repeat", "bonds", "shortest_bond_A", "mean_bond_A", "voronoi_volume_A3", "bader_charge_e"], "rows": [["W", 0.0, 1, 12, 2.53, 2.89, 16.5, -0.07], ["W", 0.0, 1, 12, 2.5, 2.85, 15.8, -0.05], ["W", 0.0, 1, 16, 2.74, 3.16, 18.7, 0.1], ["W", 0.0, 1, 16, 2.75, 3.13, 18.1, 0.09], ["W", 1.11, 2, 13, 2.5, 2.95, 16.4, -0.07], ["W", 1.09, 2, 13, 2.47, 2.92, 16.0, -0.07], ["W", 0.0, 1, 14, 2.69, 2.96, 16.4, -0.03], ["W", 1.4, 2, 14, 2.69, 3.03, 17.9, 0.07], ["W", 1.34, 2, 14, 2.67, 3.0, 17.4, 0.07], ["W", 2.07, 2, 13, 2.5, 2.88, 15.5, -0.05], ["W", 2.14, 2, 13, 2.53, 2.9, 15.8, -0.05], ["W", 2.3, 2, 14, 2.64, 2.95, 16.2, 0.0], ["W", "bulk", null, 14, 2.74, 2.93, 15.9, 0.0]]}, "r²SCAN_other_forms": [{"repeat_in_coincidence_cells": 1, "boundary_energy_J_m2": 2.727, "excess_volume_A3_per_A2": 0.28}, {"repeat_in_coincidence_cells": 1, "boundary_energy_J_m2": 2.824, "excess_volume_A3_per_A2": 0.3}], "r²SCAN_structure": {"about": "The relaxed bicrystal, in Cartesian Å. One boundary lies at z = 16.55, and the other at about 0.", "cell": [[3.169, 0.0, 0.0], [1.584, 20.659, 0.0], [0.0, 0.0, 33.106]], "atoms": ["W 3.17 11.86 0.00", "W 1.58 9.62 0.00", "W 3.17 0.42 0.00", "W 3.17 7.39 0.00", "W 3.17 18.83 0.00", "W 2.17 2.74 1.09", "W 2.16 14.17 1.11", "W 0.52 4.92 1.34", "W 3.69 16.37 1.40", "W 1.80 7.14 2.07", "W 1.84 18.59 2.14", "W 3.37 9.40 2.30", "W 1.88 0.12 2.52", "W 1.86 11.55 2.62", "W 0.42 2.28 3.16", "W 3.56 13.71 3.23", "W 1.97 4.50 3.62", "W 1.98 15.91 3.70", "W 3.48 6.68 4.14", "W 3.51 18.09 4.24", "W 1.87 8.91 4.53", "W 1.93 20.29 4.75", "W 3.48 11.07 4.93", "W 1.95 1.81 5.29", "W 1.93 13.23 5.41", "W 0.35 4.02 5.79", "W 3.52 15.42 5.89", "W 1.91 6.21 6.30", "W 1.93 17.60 6.42", "W 3.49 8.41 6.73", "W 3.52 19.80 6.92", "W 1.90 10.58 7.17", "W 0.36 1.34 7.46", "W 3.50 12.75 7.62", "W 1.93 3.53 7.97", "W 1.93 14.93 8.08", "W 3.51 5.73 8.47", "W 3.52 17.13 8.59", "W 1.92 7.91 8.94", "W 1.94 19.32 9.10", "W 3.49 10.08 9.39", "W 1.93 0.86 9.63", "W 1.90 12.25 9.82", "W 0.35 3.06 10.14", "W 3.50 14.45 10.26", "W 1.93 5.24 10.66", "W 1.94 16.64 10.76", "W 3.51 7.43 11.14", "W 3.53 18.84 11.26", "W 1.90 9.59 11.62", "W 0.34 0.37 11.80", "W 3.46 11.75 12.02", "W 1.93 2.57 12.31", "W 1.89 13.97 12.41", "W 0.39 4.74 12.85", "W 3.56 16.16 12.93", "W 1.98 6.95 13.32", "W 2.00 18.38 13.39", "W 3.45 9.11 13.93", "W 3.47 20.54 14.03", "W 1.78 11.26 14.26", "W 0.26 2.07 14.42", "W 3.38 13.51 14.48", "W 2.11 4.29 15.15", "W 2.10 15.74 15.21", "W 0.57 6.49 15.45", "W 3.75 17.92 15.47", "W 1.58 20.24 16.55", "W 1.58 13.27 16.55", "W 1.58 1.83 16.55", "W 1.58 8.80 16.55", "W 3.17 11.04 16.55", "W 2.59 17.92 17.64", "W 2.59 6.49 17.66", "W 4.24 15.74 17.90", "W 1.06 4.29 17.95", "W 2.95 13.51 18.63", "W 2.91 2.07 18.69", "W 1.38 11.26 18.85", "W 2.87 20.54 19.07", "W 2.89 9.11 19.17", "W 4.34 18.38 19.71", "W 1.19 6.95 19.78", "W 2.78 16.16 20.18", "W 2.78 4.74 20.25", "W 1.28 13.97 20.69", "W 1.24 2.57 20.80", "W 2.88 11.75 21.08", "W 2.83 0.37 21.30", "W 1.27 9.59 21.48", "W 2.81 18.84 21.85", "W 2.83 7.43 21.96", "W 4.40 16.64 22.34", "W 1.24 5.24 22.44", "W 2.84 14.45 22.85", "W 2.82 3.06 22.97", "W 1.27 12.25 23.28", "W 1.23 0.86 23.47", "W 2.85 10.08 23.72", "W 4.40 19.32 24.01", "W 1.25 7.91 24.17", "W 2.82 17.13 24.52", "W 2.83 5.73 24.64", "W 1.24 14.93 25.02", "W 1.23 3.53 25.14", "W 2.84 12.75 25.49", "W 2.81 1.34 25.65", "W 1.26 10.58 25.94", "W 2.82 19.80 26.18", "W 2.85 8.41 26.38", "W 4.40 17.60 26.69", "W 1.25 6.21 26.81", "W 2.82 15.42 27.21", "W 2.82 4.02 27.32", "W 1.24 13.23 27.70", "W 1.22 1.81 27.81", "W 2.85 11.07 28.18", "W 4.41 20.29 28.35", "W 1.30 8.91 28.57", "W 2.83 18.09 28.86", "W 2.86 6.68 28.97", "W 4.36 15.91 29.41", "W 1.19 4.50 29.48", "W 2.77 13.71 29.87", "W 2.75 2.28 29.94", "W 1.31 11.55 30.49", "W 1.29 0.12 30.59", "W 2.97 9.40 30.81", "W 4.50 18.59 30.97", "W 1.37 7.14 31.03", "W 2.65 16.37 31.71", "W 2.65 4.92 31.76", "W 4.18 14.17 32.00", "W 1.00 2.74 32.02"]}, "run_times": ["search for the boundary's low forms, on the learned potential NEP89 (in LAMMPS) and the learned potential PET-MAD, 2 runs: 495 to 542 s each on 16 vCPUs (AMD EPYC).", "r²SCAN relaxation of the bulk, in our DFT code (1 atoms): 18 s on 16 vCPUs (AMD EPYC).", "r²SCAN relaxation of one form of the boundary, with single points of it and of the perfect crystal, in our DFT code, 3 runs (134 to 140 atoms): 625 to 1,038 s each on 32 vCPUs (AMD EPYC, AMD EPYC 9755).", "r²SCAN single points of the bicrystal and the perfect crystal, in our DFT code, 4 runs (134 to 140 atoms): 95 to 141 s each on one H100.", "search for the weakest cut, on the learned potential PET-MAD (134 atoms): 107 s on 16 vCPUs (AMD EPYC).", "r²SCAN relaxation and single point of the cleaved cell, in our DFT code (134 atoms): 6,155 s on 32 vCPUs (AMD EPYC 9755).", "PBEsol relaxation of the bulk, in our DFT code (1 atoms): 13 s on 16 vCPUs (AMD EPYC).", "PBEsol single points of the bicrystal and the perfect crystal, in our DFT code (134 atoms): 54 s on one H100.", "PBEsol single point of the cleaved cell, in our DFT code, in which at least one calculation stopped for want of memory: 1,743 s on 32 vCPUs (Intel Xeon).", "PBEsol single point of the cleaved cell, in our DFT code (134 atoms): 75 s on one H100.", "RPBE relaxation of the bulk, in our DFT code (1 atoms): 14 s on 16 vCPUs (AMD EPYC).", "RPBE single points of the bicrystal and the perfect crystal, in our DFT code (134 atoms): 50 s on one H100.", "RPBE single point of the cleaved cell, in our DFT code (134 atoms): 1,779 s on 32 vCPUs (AMD EPYC).", "search for the perfect crystal's weakest flat cut, on the learned potential PET-MAD (58 atoms): 28 s on 8 vCPUs (AMD EPYC).", "r²SCAN relaxation and single point of the cleaved cell, in our DFT code (58 atoms): 1,658 s on 16 vCPUs (Intel Xeon)."]}